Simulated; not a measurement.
{"formula": "RbYSe2", "space_group": "R-3m", "property": "band gap", "method": {"name": "HSE06, without phonons or spin–orbit coupling, but for the values that name the coupling", "program": "dft", "known_error": "In our tests on 150 semiconductors to which it gave 1 to 4 eV, HSE06 missed the measured gap by 0.3 eV on average, and was up to about 1 eV too narrow in ionic ones."}, "notes": ["HSE06's band edges were sought on its k-mesh, at points where the ground state's bands lie at or near their edges, and where its own levels pointed to a narrower gap. So a place that symmetry doesn't fix is usually taken from those bands, and is only rough.", "The change that spin–orbit coupling makes to the gap is from HSE06 made self-consistent with it.", "In our tests on 16 gaps under 4 eV, HSE06 with the coupling was 0.2 eV narrower than measured on average, and it can be 1 eV narrower in an ionic crystal.", "Coordinates of k are in the reciprocal axes of the conventional cell."], "structure": {"cell": {"a": 4.201, "c": 23.678}, "sites": [["Rb", "3a", 0, 0, 0], ["Y", "3b", 0, 0, 0.5], ["Se", "6c", 0, 0, 0.2326]], "relaxed_in": "r²SCAN+rVV10", "starting_structure": "a calculated one, made by putting other elements into a structure from the Materials Project or the Crystallography Open Database and relaxing it with the learned potential PET-OMat"}, "values": {"band_gap_eV": 2.77, "gap_type": "indirect", "valence_top_at": "Γ", "conduction_bottom_at": "zone-boundary point k = (0, 0.5, 1)", "least_direct_gap_eV": 3.62, "least_direct_gap_at": "near k = (0.33, 0, 1.41)", "band_gap_with_spin_orbit_eV": 2.62, "least_direct_gap_with_spin_orbit_eV": 3.51}, "ground_state": {"method": "r²SCAN+rVV10", "program": "dft", "energy_above_hull_meV_per_atom": 0, "band_gap_eV": 2.28, "magnetic_order": "none"}, "run_times": {"this_property": ["HSE06 single point with band energies (4 atoms, 100 k-points, bands at 3 k-points): 15 s on 16 vCPUs (AMD EPYC).", "r²SCAN+SOC single point with band energies (4 atoms, 50 k-points, with a search for the band edges over many further k-points): 6 s on 16 vCPUs (AMD EPYC).", "HSE06+SOC single point with band energies (4 atoms, 100 k-points, bands at 1 k-point): 43 s on 16 vCPUs (AMD EPYC).", "r²SCAN single point, 2 runs (4 atoms): 3 s (100 k-points) and 4 s (392 k-points) on 4 vCPUs (AMD EPYC).", "r²SCAN single point with band energies, 2 runs (4 atoms, 100 k-points): 4 s (bands at 19 k-points) and 5 s (bands at 68 k-points) on 4 vCPUs (AMD EPYC).", "Together these used 18 vCPU-minutes."]}}